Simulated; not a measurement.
{"formula": "Cu2InBS4", "space_group": "I-4", "property": "vacancy", "of": {"defect": "In vacancy", "ends_as": "Cu on In's site beside a vacancy of Cu", "charge": 0}, "method": {"name": "r²SCAN supercell, relaxed in a fixed cell", "program": "dft", "known_error": "In 25 pure metals the vacancy's energy was 0.3 eV from the measured one on average and up to 1.1 eV off, and five vacancies other than O's in compounds with a gap were 0.2 to 1.1 eV too low; no alloy or metallic compound was checked, and of magnetic compounds only two oxides, whose O vacancies were 0.3 and 0.9 eV too high."}, "notes": ["It is in a supercell of 64 atoms that repeats every 10.4 Å.", "In the compound the chemical potential of In is at most its element's, and wherever it is lower, the vacancy costs less by as much.", "Only the neutral defect was calculated, though in a crystal with a gap a charged one may cost less.", "The remaining notes are on the crystal's structure and ground state.", "r²SCAN puts Cu's and Ag's filled d levels too high, so such a compound's gap is typically 0.6 to 1.1 eV too narrow, and can close."], "caution": "Some of these results are doubtful; see the notes after them.", "values": {"formation_energy_with_its_atom_put_in_its_element_eV": 1.99, "the_same_with_no_atom_moved_eV": 3.39, "element_as": "tetragonal In (space group I4/mmm)", "change_of_net_moment_muB": null}, "structure": {"cell": {"a": 5.22, "c": 10.256}, "sites": [["Cu", "2a", 0, 0, 0], ["Cu", "2c", 0, 0.5, 0.25], ["In", "2b", 0, 0, 0.5], ["B", "2d", 0, 0.5, 0.75], ["S", "8g", 0.2027, 0.2654, 0.8564]], "relaxed_in": "r²SCAN", "starting_structure": "a calculated one, made by putting other elements into a structure from the Materials Project or the Crystallography Open Database and relaxing it with the learned potential PET-OMat"}, "ground_state": {"method": "r²SCAN", "program": "dft", "energy_above_hull_meV_per_atom": 27, "magnetic_order": "none"}, "notes_on_the_results": {"notes": ["Relaxing moves the nearest atoms: 4 S by 0.16 Å inwards on average. One Cu atom moves into the empty site and leaves its own, so the defect is an antisite beside a vacancy of Cu. The distances that shorten by 0.4 Å or more, to under 3.6 Å, are 2 Cu–S from 4.31 to 2.31 Å, 1 Cu–S from 5.93 to 2.31 Å, 1 Cu–Cu from 5.22 to 3.57 Å and 1 B–Cu from 5.13 to 3.60 Å.", "It has a moment of 2.78 μB. This cell's electrons don't divide between the spins in whole numbers, as a lone defect's would, so its moment is unsure. The crystal's gap in r²SCAN is 1.56 eV, and the vacancy leaves 3.0 empty states about 0.2 eV above the valence band.", "A learned potential (PET-OMat) gave DFT its first guess, and found no other low minimum by pushing the atoms around this vacancy. Three further starting structures for DFT had a new bond between two of the vacancy's anions, or one anion moved into the empty site. Those gave no clearly lower form. The potential also relaxed nearby atoms of other elements into the empty site. Only its lowest result was a further starting structure for DFT, with one Cu moved in from 3.7 Å away. That led to the lowest form. No run began with a new bond between the anions around the site that the Cu left, which might lower the form with the moved Cu. A form with the site still empty could persist behind a barrier, which wasn't calculated. Such a search can miss a still lower form. Also relaxed: the same site from its first guess, 0.84 eV higher (its largest move is S's 0.18 Å); the same site from a starting structure with bonded anions, 1.75 eV higher (its largest move is S's 1.32 Å and its shortest new contact is S–S at 2.17 Å); the same site from a starting structure with an anion in the empty site, 2.44 eV higher (its largest move is S's 1.54 Å and its shortest new contact is S–S at 2.13 Å). Part of that comparison is only on the relaxation's coarser k-points."]}, "run_times": {"this_property": ["The learned potential PET-OMat, relaxations of a supercell with a vacancy (63 atoms, 1 defect position): 36 s on 16 vCPUs (AMD EPYC).", "r²SCAN relaxation in a fixed cell, 8 runs (63 atoms, 9 k-points): from 27 s (5 steps) to 72 s (spin-polarised, 5 steps) on 16 vCPUs (AMD EPYC), summing to 6.9 min.", "r²SCAN single point, 14 runs (63 atoms, spin-polarised): from 23 s to 76 s (both of those: 9 k-points) on 16 vCPUs (AMD EPYC), summing to 11 min.", "r²SCAN single point, 11 runs: from 5 s (8 atoms, 128 k-points) to 11 min (63 atoms, 16 k-points, spin-polarised) on 4 vCPUs, summing to 54 min.", "r²SCAN relaxation in a fixed cell, 2 runs (9 k-points): 2.6 min (64 atoms, 5 steps) and 5.3 min (63 atoms, 4 steps) on 4 vCPUs (Intel Xeon).", "r²SCAN relaxation in a fixed cell (63 atoms, 9 k-points, spin-polarised, 4 steps): 2.2 min on 16 vCPUs (Intel Xeon).", "Together these used 9.5 vCPU-hours.", "Its runs, timed or not, include those on the perfect crystal, but not any shared ones behind its element's energy.", "Besides those, the learned potential PET-OMat, relaxations with an atom of another element moved into the empty site: 6 min on 16 vCPUs (AMD EPYC), for 64 vacancies at once."]}}